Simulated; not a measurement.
{"subject": "a clean grain boundary", "material": "Ta (bcc)", "boundary": "Σ59 (3 3 10)[1-10] symmetric tilt boundary", "method": "Plane-wave PAW DFT in our DFT code, at 0 K, without vibrations or spin–orbit coupling. The cell is a periodic bicrystal of 164 atoms, with two equivalent boundaries about 13 Å apart. r²SCAN relaxed its atoms (to 0.01 eV/Å, from a shaken start in place of the program's test for saddles) and its third vector, with the other two held at r²SCAN's bulk lattice. The boundary's energy is the bicrystal's excess over the perfect crystal, on the same k-points in the plane. The work of separation is the energy to part one boundary into two faces in the same repeat, so it has no plastic work and no larger reconstruction. The faces are as the cut leaves them, and may keep part of the boundary. r²SCAN relaxed the faces on a coarser mesh, and their energy is on the bicrystal's. The values in PBEsol and RPBE are single points on r²SCAN's structures, scaled evenly to each method's own bulk volume. The bicrystal's mesh has 30 k-points, a Gaussian smearing of 0.15 eV is extrapolated to none, and the smooth cutoff's middle is 450 eV in r²SCAN, 450 eV in PBEsol and 450 eV in RPBE. The search for lower electronic states was on for these energies.", "search": "Potentials only proposed the structures. 8,511 trials, many with annealing, varied the grains' slide and the boundary's number of atoms, in repeats of up to 2 coincidence cells. Most ran on the learned potential NEP89, and the learned potential PET-MAD ranked the best. The first two searches, which were independent, ended on the same energy. r²SCAN relaxed 6 candidates, and this is the lowest that ended soundly, or the simplest within 0.003 J/m² plus 0.7% of it. The cut is the weakest that the potential found among 118 flat and wavy ones, with the two weakest compared in r²SCAN.", "lab_check": "This sort missed its lab check, of clean boundaries in metals. The median of three of our higher-energy boundaries stood for a polycrystal. The energies were measured hot, and ours are at 0 K. Works of separation are unchecked.", "our_tests": "These are of samples from all our crystals. Of 62 boundaries searched again, about three times as long and from other seeds, 4 fell by 3 to 5% in energy and no other by over 1%. In 30, grains 1.7 times as thick changed the energy by 1.3% on average (at most 6.5%), and the excess volume by 0.03 Å (10% of its mean). Relaxing 13 again, with no symmetry and the program's own tolerances and test for saddles, left 12 within 0.5%, while one grain of the other transformed. On six, VASP's r²SCAN was within 3% of our DFT code's in the work of separation, and in the energy within 4%, or 0.003 J/m² for a twin of 0.02.", "doubts": ["Some of these results are doubtful; see the notes after them."], "geometry": {"relation": "The upper grain is the lower one turned by 180° about the boundary's normal.", "disorientation_deg": 46.0, "lower_grain's_directions": {"x": "[1-10]", "y": "[55-3]"}, "r²SCAN_lattice_constants_A": [3.305, 3.305, 3.305], "in_series": ["symmetric tilt about [1-10], at 46.0° (the tilt angle, which is 0° on (001))"]}, "boundary_energy_J_m2": {"r²SCAN": 1.341, "PBEsol": 1.385, "RPBE": 1.231}, "work_of_separation_J_m2": {"r²SCAN": 4.49, "PBEsol": 4.6, "RPBE": 3.85}, "agreement": "The methods agree on the sign of the boundary's energy, and span 11% of r²SCAN's value. The methods agree on the sign of the work of separation, and span 17% of r²SCAN's value.", "r²SCAN_plain_faces": {"about": "r²SCAN relaxed the perfect crystal's slab, 14 Å thick or more and in its smallest repeat, at the flat cut on this plane that the potential found weakest. Where the grains' planes differ, it's the mean of their two slabs. The work to those faces is the work of that cleaving less the boundary's energy.", "work_of_cleaving_the_perfect_crystal_J_m2": 5.83, "work_of_separation_to_those_faces_J_m2": 4.49}, "r²SCAN_form": {"about": "A bond joins atoms within 3.99 Å. An atom is disturbed if its nearest shells, of twelve or more atoms, lie, as a root mean square, over a tenth of the shortest bond from their places in either grain. A hole's radius is the distance from its middle to the nearest nucleus. Counts are for one boundary.", "excess_volume_A3_per_A2": 0.2, "repeat_in_coincidence_cells": 2, "repeat's_area_A2": 118.6, "the_boundary's_plane_is": "a mirror", "disturbed_atoms_per_nm2": 37.1, "net_bonds_missing_per_nm2": 6.7, "bonds_cut_in_separation_per_nm2": 56.5, "shortest_distances_A": {"bicrystal": {"Ta–Ta": 2.64}, "bulk": {"Ta–Ta": 2.86}}, "roomiest_hole's_radius_A": {"bicrystal": 2.13, "bulk": 1.85}}, "r²SCAN_sites": {"about": "The 12 most disturbed of the boundary's unlike sites, and then the bulk's.", "columns": ["element", "height_over_the_boundary_A", "in_each_repeat", "bonds", "shortest_bond_A", "mean_bond_A", "voronoi_volume_A3", "bader_charge_e"], "rows": [["Ta", 0.0, 2, 12, 2.72, 2.91, 16.9, -0.24], ["Ta", 0.0, 1, 13, 2.72, 3.1, 18.4, -0.37], ["Ta", 0.0, 2, 17, 2.79, 3.29, 20.8, 0.33], ["Ta", 0.0, 1, 17, 3.05, 3.32, 23.1, 0.62], ["Ta", 0.0, 1, 11, 2.73, 2.82, 16.1, -0.47], ["Ta", 0.0, 1, 12, 2.7, 2.96, 17.5, -0.15], ["Ta", 0.0, 2, 12, 2.76, 2.92, 17.2, -0.24], ["Ta", 1.51, 2, 14, 2.64, 3.06, 17.8, 0.03], ["Ta", 0.0, 1, 15, 2.75, 3.12, 19.1, 0.31], ["Ta", 0.0, 1, 14, 2.78, 3.12, 19.1, -0.08], ["Ta", 2.69, 2, 16, 2.86, 3.21, 20.0, 0.29], ["Ta", 1.62, 4, 13, 2.72, 3.05, 18.5, -0.14], ["Ta", "bulk", null, 14, 2.86, 3.05, 18.0, 0.0]]}, "r²SCAN_other_forms": [{"repeat_in_coincidence_cells": 2, "boundary_energy_J_m2": 1.376, "excess_volume_A3_per_A2": 0.22}, {"repeat_in_coincidence_cells": 2, "boundary_energy_J_m2": 1.383, "excess_volume_A3_per_A2": 0.21}], "r²SCAN_structure": {"about": "The relaxed bicrystal, in Cartesian Å. One boundary lies at z = 12.68, and the other at about 0.", "cell": [[9.347, 0.0, 0.0], [4.674, 12.692, 0.0], [0.0, 0.0, 25.357]], "atoms": ["Ta 2.83 7.53 0.00", "Ta 6.05 0.16 0.00", "Ta 4.67 12.53 0.00", "Ta 6.51 7.53 0.00", "Ta 4.67 2.65 0.00", "Ta 11.76 10.29 0.00", "Ta 9.35 2.88 0.00", "Ta 6.94 10.29 0.00", "Ta 4.67 5.40 0.00", "Ta 9.35 5.67 0.00", "Ta 3.29 0.16 0.00", "Ta 9.35 8.52 0.00", "Ta 7.02 4.81 1.38", "Ta 2.33 4.81 1.38", "Ta 4.67 9.73 1.50", "Ta 9.35 10.78 1.51", "Ta 7.16 2.04 1.62", "Ta 2.18 2.04 1.62", "Ta 4.67 6.94 2.25", "Ta 9.35 7.08 2.30", "Ta 6.81 11.92 2.42", "Ta 11.89 11.92 2.42", "Ta 4.67 1.06 2.69", "Ta 4.67 4.01 2.71", "Ta 9.35 4.12 2.74", "Ta 7.11 9.05 2.82", "Ta 11.59 9.05 2.82", "Ta 9.35 1.24 3.19", "Ta 7.00 6.28 3.69", "Ta 2.35 6.28 3.69", "Ta 4.67 11.15 3.98", "Ta 9.35 11.27 4.11", "Ta 2.31 3.45 4.17", "Ta 7.04 3.45 4.17", "Ta 4.67 8.44 4.50", "Ta 9.35 8.50 4.61", "Ta 2.34 0.68 4.78", "Ta 7.01 0.68 4.78", "Ta 4.67 5.59 5.12", "Ta 9.35 5.63 5.15", "Ta 11.72 10.55 5.45", "Ta 6.98 10.55 5.45", "Ta 4.67 2.74 5.62", "Ta 9.35 2.78 5.68", "Ta 11.68 7.76 6.03", "Ta 7.01 7.76 6.03", "Ta 0.00 0.00 6.34", "Ta 4.67 0.00 6.34", "Ta 2.34 4.93 6.65", "Ta 7.01 4.93 6.65", "Ta 4.67 9.91 7.00", "Ta 9.35 9.95 7.06", "Ta 2.30 2.14 7.23", "Ta 7.04 2.14 7.23", "Ta 4.67 7.06 7.53", "Ta 9.35 7.10 7.56", "Ta 11.68 12.01 7.90", "Ta 7.01 12.01 7.90", "Ta 4.67 4.19 8.07", "Ta 9.35 4.26 8.17", "Ta 6.98 9.24 8.51", "Ta 11.71 9.24 8.51", "Ta 4.67 1.42 8.57", "Ta 9.35 1.54 8.70", "Ta 7.02 6.41 8.99", "Ta 11.67 6.41 8.99", "Ta 4.67 11.45 9.49", "Ta 6.91 3.65 9.86", "Ta 2.43 3.65 9.86", "Ta 4.67 8.57 9.93", "Ta 9.35 8.68 9.97", "Ta 9.35 11.64 9.99", "Ta 2.13 0.78 10.26", "Ta 7.22 0.78 10.26", "Ta 4.67 5.61 10.37", "Ta 9.35 5.75 10.43", "Ta 11.84 10.65 11.06", "Ta 6.86 10.65 11.06", "Ta 4.67 1.92 11.17", "Ta 9.35 2.96 11.18", "Ta 11.69 7.88 11.30", "Ta 7.00 7.88 11.30", "Ta 11.19 5.16 12.68", "Ta 7.97 12.53 12.68", "Ta 9.35 0.16 12.68", "Ta 7.51 5.16 12.68", "Ta 9.35 10.04 12.68", "Ta 2.26 2.40 12.68", "Ta 4.67 9.81 12.68", "Ta 7.09 2.40 12.68", "Ta 9.35 7.30 12.68", "Ta 4.67 7.03 12.68", "Ta 10.73 12.53 12.68", "Ta 4.67 4.17 12.68", "Ta 7.00 7.88 14.05", "Ta 11.69 7.88 14.05", "Ta 9.35 2.96 14.18", "Ta 4.67 1.92 14.19", "Ta 6.86 10.65 14.30", "Ta 11.84 10.65 14.30", "Ta 9.35 5.75 14.93", "Ta 4.67 5.61 14.98", "Ta 7.22 0.78 15.10", "Ta 2.13 0.78 15.10", "Ta 9.35 11.64 15.37", "Ta 9.35 8.68 15.38", "Ta 4.67 8.57 15.42", "Ta 6.91 3.65 15.50", "Ta 2.43 3.65 15.50", "Ta 4.67 11.45 15.87", "Ta 7.02 6.41 16.36", "Ta 11.67 6.41 16.36", "Ta 9.35 1.54 16.66", "Ta 4.67 1.42 16.79", "Ta 11.71 9.24 16.85", "Ta 6.98 9.24 16.85", "Ta 9.35 4.26 17.18", "Ta 4.67 4.19 17.29", "Ta 11.68 12.01 17.46", "Ta 7.01 12.01 17.46", "Ta 9.35 7.10 17.80", "Ta 4.67 7.06 17.83", "Ta 2.30 2.14 18.13", "Ta 7.04 2.14 18.13", "Ta 9.35 9.95 18.29", "Ta 4.67 9.91 18.36", "Ta 2.34 4.93 18.71", "Ta 7.01 4.93 18.71", "Ta 0.00 0.00 19.02", "Ta 4.67 0.00 19.02", "Ta 11.68 7.76 19.33", "Ta 7.01 7.76 19.33", "Ta 9.35 2.78 19.68", "Ta 4.67 2.74 19.74", "Ta 11.72 10.55 19.90", "Ta 6.98 10.55 19.90", "Ta 9.35 5.63 20.21", "Ta 4.67 5.59 20.23", "Ta 2.34 0.68 20.58", "Ta 7.01 0.68 20.58", "Ta 9.35 8.50 20.75", "Ta 4.67 8.44 20.85", "Ta 7.04 3.45 21.19", "Ta 2.31 3.45 21.19", "Ta 9.35 11.27 21.25", "Ta 4.67 11.15 21.38", "Ta 7.00 6.28 21.67", "Ta 2.35 6.28 21.67", "Ta 9.35 1.24 22.17", "Ta 7.11 9.05 22.54", "Ta 11.59 9.05 22.54", "Ta 9.35 4.12 22.61", "Ta 4.67 4.01 22.65", "Ta 4.67 1.06 22.67", "Ta 11.89 11.92 22.93", "Ta 6.81 11.92 22.93", "Ta 9.35 7.08 23.05", "Ta 4.67 6.94 23.11", "Ta 2.18 2.04 23.74", "Ta 7.16 2.04 23.74", "Ta 9.35 10.78 23.85", "Ta 4.67 9.73 23.86", "Ta 2.33 4.81 23.98", "Ta 7.02 4.81 23.98"]}, "notes_on_the_results": {"doubts": ["The grains are distorted even in their middles (an atom's neighbours lie up to 0.18 Å from their places), so the two boundaries interact. ", "Its other forms may differ from it only in their grains' thickness.", "In r²SCAN the cleaved cell is spin-polarised."]}, "run_times": ["search for the boundary's low forms, on the learned potential NEP89 (in LAMMPS) and the learned potential PET-MAD, 4 runs: 873 to 1,182 s each on 16 vCPUs (AMD EPYC, Intel Xeon).", "r²SCAN relaxation of the bulk, in our DFT code (1 atoms): 16 s on 16 vCPUs (AMD EPYC).", "r²SCAN relaxation of one form of the boundary, with single points of it and of the perfect crystal, in our DFT code, 3 runs (164 to 172 atoms): 923 to 1,383 s each on 32 vCPUs (AMD EPYC 9755, Intel Xeon).", "r²SCAN relaxation of one form of the boundary, with single points of it and of the perfect crystal, in our DFT code, 3 runs (82 to 88 atoms): 1,029 to 1,966 s each on 16 vCPUs (Intel Xeon).", "r²SCAN single points of the bicrystal and the perfect crystal, in our DFT code, 3 runs (164 to 172 atoms): 92 to 141 s each on one H100.", "search for the weakest cut, on the learned potential PET-MAD (164 atoms): 268 s on 16 vCPUs (AMD EPYC).", "r²SCAN relaxation and single point of the cleaved cell, in our DFT code, 3 runs (47 to 164 atoms): 93 to 1,084 s each on one H100.", "PBEsol relaxation of the bulk, in our DFT code (1 atoms): 15 s on 16 vCPUs (AMD EPYC).", "PBEsol single points of the bicrystal and the perfect crystal, in our DFT code (164 atoms): 49 s on one H100.", "PBEsol single point of the cleaved cell, in our DFT code (164 atoms): 66 s on one H100.", "RPBE relaxation of the bulk, in our DFT code (1 atoms): 19 s on 16 vCPUs (AMD EPYC).", "RPBE single points of the bicrystal and the perfect crystal, in our DFT code (164 atoms): 69 s on one H100.", "RPBE single point of the cleaved cell, in our DFT code (164 atoms): 105 s on one H100.", "search for the perfect crystal's weakest flat cut, on the learned potential PET-MAD (47 atoms): 32 s on 8 vCPUs (AMD EPYC)."]}